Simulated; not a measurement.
{"formula": "NaBF4", "space_group": "Cmcm", "property": "Seebeck coefficient against doping and temperature", "of": {"carriers": "holes"}, "method": {"name": "Boltzmann equation at a constant relaxation time, on HSE06's bands with spin–orbit coupling, as our own script fitted them to its levels and r²SCAN's", "program": "The DFT code and BoltzTraP2 26.3.1", "known_error": "In our only tests with gaps over 1 eV in r²SCAN, on three oxides and TiCoSb, whose gaps reach 2.2 eV, it fell short of all 14 measured coefficients, typically by a third."}, "notes": ["BoltzTraP2 interpolated the bands from 141 k-points that symmetry leaves distinct, and misses further points near the edges by about 1 meV.", "Each mass is that of one parabolic band with as many holes and the same conductivity or Seebeck coefficient.", "The values without an axis are for grains of all orientations side by side.", "While one sign of carrier conducts, the coefficient depends on how the relaxation time changes with energy, and not on its length. The second set of values has scattering in proportion to the density of states, which in doped crystals missed measurements by more, nearly always falling short, and sometimes had the wrong sign.", "Doping only moves the Fermi level in the static crystal's bands, which is crude at 10²¹ per cm³. Phonon drag and polarons are left out, and whether the crystal can be so doped or so heated isn't calculated.", "The remaining notes are on the crystal's structure and ground state.", "The gap of a halide in r²SCAN is typically 25 to 35% too narrow, by our tests."], "caution": "Some of these results are doubtful; see the notes after them.", "structure": {"cell": {"a": 6.772, "b": 6.082, "c": 6.77}, "sites": [["Na", "4c", 0, 0.1481, 0.25], ["B", "4c", 0, 0.6515, 0.25], ["F", "8f", 0, 0.213, 0.5824], ["F", "8g", 0.1679, 0.5174, 0.25]], "relaxed_in": "r²SCAN", "starting_structure": "a measured one from the Crystallography Open Database"}, "values": {"net_doping_per_cm3": [1e+18, 1e+19, 1e+20, 1e+21], "seebeck_coefficient_microvolt_per_K": {"300 K": [824, 625, 428, 235], "600 K": [893, 695, 496, 299], "900 K": [922, 724, 525, 327]}, "seebeck_coefficient_with_scattering_by_density_of_states_microvolt_per_K": {"300 K": [753, 555, 358, 178], "600 K": [861, 663, 465, 271], "900 K": [901, 703, 505, 307]}, "seebeck_coefficient_by_axis_microvolt_per_K": {"a": {"300 K": [819, 620, 423, 232], "600 K": [892, 693, 495, 298], "900 K": [919, 721, 522, 324]}, "b": {"300 K": [836, 638, 440, 247], "600 K": [901, 703, 504, 306], "900 K": [927, 728, 530, 331]}, "c": {"300 K": [805, 606, 408, 209], "600 K": [866, 668, 470, 272], "900 K": [915, 716, 518, 321]}}, "conductivity_over_relaxation_time_1e18_per_ohm_m_s": {"300 K": [0.0037, 0.037, 0.37, 3.6], "600 K": [0.0028, 0.028, 0.28, 2.8], "900 K": [0.0023, 0.023, 0.23, 2.2]}, "conductivity_over_relaxation_time_by_axis_1e18_per_ohm_m_s": {"a": {"300 K": [0.0055, 0.055, 0.55, 5.2], "600 K": [0.0042, 0.042, 0.41, 4.0], "900 K": [0.0033, 0.033, 0.33, 3.2]}, "b": {"300 K": [0.0042, 0.042, 0.42, 4.2], "600 K": [0.0035, 0.035, 0.35, 3.5], "900 K": [0.0029, 0.029, 0.29, 2.9]}, "c": {"300 K": [0.0014, 0.014, 0.14, 1.3], "600 K": [0.00085, 0.0085, 0.084, 0.8], "900 K": [0.00062, 0.0062, 0.062, 0.6]}}, "fermi_level_below_the_valence_band_top_eV": {"300 K": [-0.18, -0.12, -0.06, 0.0], "600 K": [-0.42, -0.31, -0.19, -0.06], "900 K": [-0.69, -0.51, -0.33, -0.15]}, "conductivity_mass_in_electron_masses": {"300 K": [7.6, 7.6, 7.6, 7.9], "600 K": [9.9, 9.9, 9.9, 10], "900 K": [12, 12, 12, 13]}, "seebeck_mass_in_electron_masses": {"300 K": [13, 13, 13, 13], "600 K": [11, 11, 11, 11], "900 K": [9.2, 9.2, 9.2, 9.0]}, "highest_power_factor_over_relaxation_time_1e10_W_per_m_K2_s": {"300 K": 20, "600 K": 25, "900 K": 24}, "doping_at_that_power_factor_per_cm3": {"300 K": 1e+21, "600 K": 1e+21, "900 K": 1e+21}, "seebeck_coefficient_at_that_power_factor_microvolt_per_K": {"300 K": 235, "600 K": 299, "900 K": 327}, "gap_of_these_bands_eV": 10.54}, "ground_state": {"method": "r²SCAN", "program": "dft", "energy_above_hull_meV_per_atom": 0, "magnetic_order": "none"}, "notes_on_the_results": {"notes": ["The holes are so heavy that they may hop rather than move in bands, which the calculation assumes.", "The bands are r²SCAN's, corrected by a fit to HSE06's own levels at 58 k-points. Near the edges the fit misses a point that is left out of it by about 1 meV, on average.", "The bands have a gap of 10.54 eV, against a gap of 9.11 eV in r²SCAN with spin–orbit coupling.", "Within 0.3 eV of their top, the valence bands have maxima at the zone-boundary point k = (1, 0, 0) (one valley), at the zone-boundary point k = (0.5, 0.5, 0) (2 valleys, 0.02 eV lower), at the zone-boundary point k = (1, 0, 0.5) (one valley, 0.03 eV lower), at a point near k = (0, 0.83, 0) (2 valleys, 0.11 eV lower) and further off at other points. Here k is in the reciprocal axes of the conventional cell. Valleys with a barrier of under 15 meV between them count as one.", "The highest power factor is sought among the dopings of 10¹⁷ to 10²¹ per cm³ that give the coefficient the carriers' own sign, and leave the Fermi level within 0.5 eV of the gap. At 300, 600 and 900 K it is still rising at one of those limits."]}, "run_times": {"this_property": ["r²SCAN+SOC single point with band energies, 5 runs (12 atoms, 72 k-points): from 7 s (bands at 12 k-points) to 12 s (bands at 83 k-points) on 16 vCPUs (AMD EPYC), summing to 47 s.", "Gaussian-process model of a hybrid's correction to the bands, 3 runs: 1 to 2 s each on 4 vCPUs (Intel Xeon), summing to 5 s.", "HSE06+SOC single point with band energies, 2 runs (12 atoms, 32 k-points, light settings): 51 s (bands at 20 k-points) and 54 s (bands at 26 k-points) on 16 vCPUs (AMD EPYC).", "BoltzTraP2, band interpolation and Boltzmann transport (12 atoms, 13 bands, 141 irreducible k-points): 8 s on 4 vCPUs (Intel Xeon).", "BoltzTraP2, band interpolation and search for valleys (12 atoms, 13 bands, 141 irreducible k-points): 3 s on 4 vCPUs (Intel Xeon).", "Together these used 42 vCPU-minutes."]}}